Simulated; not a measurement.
{"formula": "Ba2AgP", "space_group": "R-3m", "property": "lattice thermal conductivity", "of": {"temperature_K": 300}, "method": {"name": "the phonons' Boltzmann equation with three-phonon, four-phonon and isotope scattering, and wave-like tunnelling between branches, on forces from r²SCAN+rVV10", "program": "The DFT code, phono3py 4.13 and FourPhonon 1.3, with our own scripts for the force constants", "known_error": "In our test of r²SCAN near 300 K on 44 crystals that are bonded in three dimensions, it lay typically 13% above single crystals' measured values and 50% above polycrystals', and one in ten was off by a factor of 2."}, "notes": ["The crystal is taken as perfectly ordered, and any mixing of its elements on one kind of site, as in a solid solution, would usually lower the conductivity, and greatly if their masses differ widely.", "The conductivity is a mean over directions, for the perfect lattice as it is at 0 K, whether or not that survives to this temperature.", "The force constants were fitted to the forces in 108 randomly displaced supercells, with Born charges found by perturbation theory with r²SCAN.", "The strongest bonds set the cubic forces' share, which says little of a loosely held atom.", "The carriers' medians are weighted by the heat that each mode carries, and that of the free path needn't be the product of the other two. These medians follow whichever modes still carry the heat, so more scattering can raise them.", "Branches are counted from the lowest at each wavevector.", "The phonons' mesh has 3,969 wavevectors, and a listed mode's share of the heat is that of all its equivalent wavevectors together. The modes nearest Γ also stand for the longer waves that the mesh misses, so their shares, and those of the lowest frequencies, depend on the mesh.", "Tunnelling between branches is in the conductivity, and is left out of the shares of the heat and of the medians.", "Wavevectors q are in the reciprocal axes of the conventional cell."], "caution": "The crystal's structure or ground state is in some doubt; see the notes after the results.", "structure": {"cell": {"a": 4.685, "c": 23.815}, "sites": [["Ba", "6c", 0, 0, 0.2371], ["Ag", "3a", 0, 0, 0], ["P", "3b", 0, 0, 0.5]], "relaxed_in": "r²SCAN+rVV10", "starting_structure": "a calculated one from the Alexandria database"}, "values": {"conductivity_W_per_m_K": 1.1, "conductivity_by_axis_W_per_m_K": {"a": 1.1, "b": 1.1, "c": 0.92}, "isotopically_pure_conductivity_W_per_m_K": 1.1, "conductivity_in_100_nm_grains_W_per_m_K": 0.92, "conductivity_by_axis_within_one_100_nm_grain_W_per_m_K": {"a": 1.0, "b": 1.0, "c": 0.78}, "frequency_below_which_heat_is_carried_in_100_nm_grains_cm-1": {"50%": 38, "90%": 88}, "percent_of_heat_by_the_lowest_three_branches_in_100_nm_grains": 62, "lattice_thermal_diffusivity_mm2_per_s": 1.0, "isochoric_heat_capacity_MJ_per_m3_K": 1.07, "heat_carriers": {"median_free_path_nm": 6.3, "median_speed_km_per_s": 1.4, "median_lifetime_ps": 4.8, "percent_of_heat_capacity_that_carries_half_the_heat": 4.9}, "frequency_below_which_heat_is_carried_cm-1": {"50%": 35, "90%": 82}, "percent_of_heat_by_frequency_cm-1": {"0 to 20": 21, "20 to 40": 37, "40 to 60": 18, "60 to 80": 13, "80 to 100": 4, "100 to 120": 1, "120 to 140": 0, "140 to 160": 0, "160 to 180": 1, "over 180": 5}, "percent_of_heat_by_branch": {"1": 23, "2": 25, "3": 19, "4": 10, "5": 8, "6": 4, "7 to 12": 11}, "modes_that_carry_the_most_heat": [{"branch": 2, "at": "q = (1/21, 0, 0)", "equivalent_wavevectors": 6, "frequency_cm-1": 7, "speed_km_per_s": 2.0, "lifetime_ps": 110, "percent_of_heat": 3.0}, {"branch": 3, "at": "q = (1/21, 0, 0)", "equivalent_wavevectors": 6, "frequency_cm-1": 12, "speed_km_per_s": 3.3, "lifetime_ps": 34, "percent_of_heat": 2.5}, {"branch": 1, "at": "q = (0, 1/21, 1/3)", "equivalent_wavevectors": 6, "frequency_cm-1": 9, "speed_km_per_s": 1.5, "lifetime_ps": 94, "percent_of_heat": 1.6}, {"branch": 1, "at": "q = (1/21, 0, 0)", "equivalent_wavevectors": 6, "frequency_cm-1": 7, "speed_km_per_s": 2.0, "lifetime_ps": 46, "percent_of_heat": 1.3}, {"branch": 3, "at": "q = (0, 0, 1/3)", "equivalent_wavevectors": 2, "frequency_cm-1": 12, "speed_km_per_s": 2.6, "lifetime_ps": 54, "percent_of_heat": 1.2}, {"branch": 3, "at": "q = (1/21, 1/21, 0)", "equivalent_wavevectors": 6, "frequency_cm-1": 21, "speed_km_per_s": 2.9, "lifetime_ps": 21, "percent_of_heat": 1.0}, {"branch": 1, "at": "q = (1/21, 0, 1/3)", "equivalent_wavevectors": 6, "frequency_cm-1": 9, "speed_km_per_s": 1.6, "lifetime_ps": 56, "percent_of_heat": 0.9}, {"branch": 2, "at": "q = (1/21, 0, 1/3)", "equivalent_wavevectors": 6, "frequency_cm-1": 9, "speed_km_per_s": 1.5, "lifetime_ps": 56, "percent_of_heat": 0.9}], "heat_capacity_weighted_anharmonic_linewidth_percent_of_frequency": 3.3, "cubic_forces_at_classical_thermal_displacements_percent_of_harmonic": 24, "four_phonon_percent_of_heat_carrying_phonons_scattering": 11, "tunnelling_percent_of_conductivity": 8}, "ground_state": {"method": "r²SCAN+rVV10", "program": "dft", "energy_above_hull_meV_per_atom": 129, "magnetic_order": "none"}, "notes_on_the_results": {"notes": ["The conductivity would be 13% higher without four-phonon scattering, and 1% lower in the relaxation-time approximation.", "Our own correction for the longest sound waves, which phono3py's mesh samples poorly, gives 5% of the conductivity.", "The grains' walls are taken to scatter every phonon. The conductivity in grains includes 0.09 W/(m K) of tunnelling, which was calculated again with the walls' scattering added to the modes' widths. The values by axis within one grain include tunnelling.", "Tunnelling isn't calculated again for the mean values without four-phonon scattering and with one isotope of each element, but is held at 0.09 W/(m K).", "By the fitted force constants, the lowest optical mode at Γ is 59 cm⁻¹, moving the atoms mostly perpendicular to c, with 74% of its kinetic energy on Ag and 23% on Ba; and the lowest mode of the waves that double the cell, at q = (0, 1/2, 1), is 28 cm⁻¹, with 61% of its kinetic energy on Ag and 35% on Ba. Under 40 cm⁻¹ the fit can be off by tens of cm⁻¹, and can hide a weak instability. A mode can be low because its atoms are heavy, so these shares needn't show which atom is held most loosely.", "A separate calculation of its harmonic spectrum, by frozen waves, found no imaginary mode at its own wavevectors.", "The remaining notes are on the crystal's structure and ground state.", "At its size, the gap in r²SCAN+rVV10 is typically 20 to 40% too narrow, by our tests, and can be under half the real one."]}, "run_times": {"this_property": ["Drawing of randomly displaced supercells: 1 s on 4 vCPUs (Intel Xeon).", "r²SCAN+rVV10 single point, 74 runs: from 10 s (16 atoms, 2×2×2 k-mesh) to 32 s (24 atoms, 2×2×2 k-mesh) on 4 vCPUs, summing to 24 min.", "r²SCAN+rVV10 single point, 38 runs: from 8 s (28 atoms, 2×2×2 k-mesh) to 20 s (32 atoms, 18 k-points) on 16 vCPUs, summing to 7.2 min.", "r²SCAN DFPT permittivity and Born charges with their ground state (4 atoms, 196 k-points, further k-points of its own for the field's response): 43 s on 4 vCPUs (Intel Xeon).", "phono3py and FourPhonon, phonon Boltzmann transport with three-phonon scattering and randomly sampled four-phonon processes, after a fit of force constants to given forces (4 atoms, 3,969 three-phonon q-points): 3.1 min on 16 vCPUs (Intel Xeon).", "Together these used 4.4 vCPU-hours."]}}